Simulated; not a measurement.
{"formula": "HfNb8B12", "space_group": "Immm", "property": "relaxed structure and formation energy", "method": {"name": "r²SCAN", "program": "dft", "known_error": "On alloys and other crystals with few anions or none in our tests, it missed measured formation enthalpies by 0.05 eV per atom and volumes by 1.5% on average. Its competing phases and elements may have used any of our builds. Put on one zero, their energies agreed within 0.13 meV per atom in nine of ten, but about one magnetic run in fifty ended in another state."}, "notes": ["A learned potential took the relaxation's first steps, and DFT finished it. No distortion of lower symmetry was looked for, except any that an order of spins or orbitals brings, so the crystal may be unstable against one.", "The values with spin–orbit coupling rest on a further run, with no atom moved. All the others leave it out.", "The hull is built from a list of measured and predicted phases of these elements, in the same method. Most of those were relaxed by a learned potential and then loosely by DFT, which in a few left the potential's cell as it was.", "In our tests the cohesive energies of 22 transition metals missed by 0.4 eV per atom on average, and a compound carries its elements' errors in proportion.", "The states at the Fermi level are averaged over about 0.1 eV.", "A label such as Nb1 counts that element's sites, in the structure's order.", "The formation energy is relative to hcp Hf, bcc Nb and α-rhombohedral B.", "Our list of phases has no other structure of this formula, so none was compared.", "The relaxed crystal is itself among the listed phases, one from the Materials Project."], "values": {"formation_energy_eV_per_atom": -0.868, "energy_above_hull_meV_per_atom": 5, "cohesive_energy_eV_per_atom": 7.16, "band_gap_eV": 0.0, "states_at_fermi_level_per_eV_per_atom": 0.24, "unenhanced_sommerfeld_coefficient_mJ_per_K2_per_mol_of_atoms": 0.57, "density_g_per_cm3": 7.88, "volume_Å3_per_atom": 10.56, "magnetic_order": "none", "formation_energy_with_spin_orbit_eV_per_atom": -0.868, "band_gap_with_spin_orbit_eV": 0.0, "states_at_fermi_level_with_spin_orbit_per_eV_per_atom": 0.24, "dimensions_of_bonding": 3, "is_polar": false, "nearest_neighbours_Å": {"B–B": 1.81, "Nb–B": 2.37, "Hf–B": 2.47}, "neighbours": {"Hf": "12 B (8 at 2.47 and 4 at 2.52 Å), 4 Nb at 3.07 Å and 4 Hf (2 at 3.15 and 2 at 3.32 Å)", "Nb1": "12 B (8 at 2.46, 2 at 2.49 and 2 at 2.50 Å) and 8 Nb (4 at 3.04, 2 at 3.15 and 2 at 3.32 Å)", "Nb2": "7 B (2 at 2.39, 4 at 2.41 and 1 at 2.57 Å), 8 Nb (4 at 2.93, 2 at 3.15 and 2 at 3.32 Å) and 2 Hf at 3.07 Å", "Nb3 and Nb4": "7 B at 2.37 to 2.57 Å and 10 Nb at 2.93 to 3.32 Å", "B1 and B2": "3 B at 1.81 to 1.84 Å and 6 Nb at 2.37 to 2.46 Å", "B3": "3 B (1 at 1.84 and 2 at 1.85 Å), 2 Nb at 2.39 Å and 4 Hf at 2.47 Å", "B4 and B5": "2 B at 1.84 Å (118° apart) and 7 Nb at 2.41 to 2.57 Å", "B6": "2 B at 1.85 Å (117° apart), 5 Nb (4 at 2.41 and 1 at 2.57 Å) and 2 Hf at 2.52 Å"}, "lowest_mixture_of_other_formulas": [{"formula": "Nb5B6", "space_group": "Cmmm", "share_of_atoms": 0.524, "formation_energy_eV_per_atom": -0.842, "structure_is_from": "the Materials Project"}, {"formula": "Nb3B4", "space_group": "Immm", "share_of_atoms": 0.333, "formation_energy_eV_per_atom": -0.837, "structure_is_from": "the Materials Project"}, {"formula": "HfB2", "space_group": "P6/mmm", "share_of_atoms": 0.143, "formation_energy_eV_per_atom": -1.07, "structure_is_from": "the Materials Project"}], "energy_above_that_mixture_meV_per_atom": 5}, "structure": {"cell": {"a": 3.151, "b": 3.324, "c": 42.331}, "sites": [["Hf", "2a", 0, 0, 0], ["Nb", "4i", 0, 0, 0.3331], ["Nb", "4j", 0.5, 0, 0.0623], ["Nb", "4j", 0.5, 0, 0.2717], ["Nb", "4j", 0.5, 0, 0.3945], ["B", "4i", 0, 0, 0.1456], ["B", "4i", 0, 0, 0.1883], ["B", "4i", 0, 0, 0.4783], ["B", "4j", 0.5, 0, 0.123], ["B", "4j", 0.5, 0, 0.2109], ["B", "4j", 0.5, 0, 0.4553]], "relaxed_in": "r²SCAN", "before_relaxation": {"source": "a calculated one from the Materials Project", "space_group": "Immm", "cell": {"a": 3.16, "b": 3.352, "c": 42.499}, "sites": [["Hf", "2a", 0, 0, 0], ["Nb", "4i", 0, 0, 0.3333], ["Nb", "4j", 0.5, 0, 0.0621], ["Nb", "4j", 0.5, 0, 0.2718], ["Nb", "4j", 0.5, 0, 0.3948], ["B", "4i", 0, 0, 0.1453], ["B", "4i", 0, 0, 0.1882], ["B", "4i", 0, 0, 0.4783], ["B", "4j", 0.5, 0, 0.1227], ["B", "4j", 0.5, 0, 0.2108], ["B", "4j", 0.5, 0, 0.4555]]}}, "notes_on_the_results": {"notes": ["No lower state came from starting with parallel spins."]}, "run_times": {"relaxation_and_ground_state": ["The learned potential PET-MAD, first guess at the structure, which DFT may not use (21 atoms): 11 s on 4 vCPUs (AMD EPYC).", "r²SCAN single point, 2 runs (21 atoms): 14 s (169 k-points, light settings) and 20 s (49 k-points, spin-polarised) on 4 vCPUs (AMD EPYC).", "r²SCAN single point, 3 runs (21 atoms): from 12 s (169 k-points, spin-polarised, light settings) to 17 s (480 k-points) on 16 vCPUs (AMD EPYC), summing to 42 s.", "r²SCAN relaxation (21 atoms, 169 k-points, 5 steps): 16 s on 16 vCPUs (AMD EPYC).", "r²SCAN single point with band energies (21 atoms, 225 k-points, bands at 209 k-points): 19 s on 16 vCPUs (AMD EPYC).", "r²SCAN single point with density of states (21 atoms, 81 k-points, 648-point k-mesh for the density of states): 14 s on 16 vCPUs (AMD EPYC).", "r²SCAN+SOC single point with density of states (21 atoms, 81 k-points, 648-point k-mesh for the density of states): 38 s on 16 vCPUs (AMD EPYC).", "Together these used 37 vCPU-minutes."]}}